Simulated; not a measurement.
{"formula": "GdDyCu2O2Se2", "space_group": "P4mm", "property": "relaxed structure and formation energy", "method": {"name": "r²SCAN", "program": "our DFT code", "known_error": "On compounds of trivalent lanthanides with 4f in the core in our tests, it missed measured volumes by 1.5% and five formation enthalpies by 0.1 eV per atom on average. Its competing phases and elements may have used any of our builds. Put on one zero, their energies agreed within 0.13 meV per atom in nine of ten, but about one magnetic run in fifty ended in another state."}, "notes": ["A learned potential took the relaxation's first steps, and DFT finished it. No distortion of lower symmetry was looked for, except any that an order of spins or orbitals brings, so the crystal may be unstable against one.", "The hull is built from a list of measured and predicted phases of these elements, in the same method. Most of those were relaxed by a learned potential and then loosely by DFT, which in a few left the potential's cell as it was.", "A label such as Se1 counts that element's sites, in the structure's order.", "Our list of phases has no other structure of this formula, so none was compared.", "Dy is calculated as trivalent, with its 4f electrons held in the core, so their moment and levels are left out. Its PAW file is pslibrary's, regenerated with an added f projector that was set by agreement with VASP.", "Holding 4f in the core leaves false steps in formation energy from one lanthanide to the next. In our tests against measurement, and relative to La₂O₃, the sesquioxides in plain r²SCAN are bound too weakly by 0.4 eV for each Pr, 0.25 for Nd and 0.1 for Sm, and too strongly by up to 0.1 for Tb to Er and 0.2 for Tm. Gd's and Lu's, with 4f in the valence, are 0.15 and 0.2 too weak on that scale. The steps are smaller in alloys. The energy above the hull mostly cancels these steps. r²SCAN binds monovalent Cu in oxides too weakly against divalent Cu and the metal, by about 0.1 eV for each Cu atom in our test against measurement. So it makes Cu₂O unstable against CuO and Cu, though the real one is stable. A frozen 4f shell overstates the lanthanides' contraction. In our r²SCAN tests against measured cells, insulators' volumes were typically 2% too large with Pr or Nd and 1 to 2% too small with Dy to Tm, against 0.5% too large with Y, La or Lu.", "Its gap is called direct or indirect in the zone of the magnetic cell, which is twice as large as the crystal's primitive cell and folds its bands.", "The gap in r²SCAN is typically 20 to 30% too narrow, by our tests.", "r²SCAN can choose the wrong magnetic order, or give one to a crystal that really has none."], "values": {"formation_energy_eV_per_atom": -2.18, "energy_above_hull_meV_per_atom": 6, "band_gap_eV": 1.74, "gap_is_direct": true, "least_direct_gap_eV": 1.74, "density_g_per_cm3": 8.02, "volume_Å3_per_atom": 16.47, "magnetic_order_without_the_4f_moments_of_Dy": "antiferromagnetic", "kind_of_order_is_decided_in_this_method": true, "net_moment_without_the_4f_moments_of_Dy_μB_per_formula_unit": 0.0, "dimensions_of_bonding": 3, "is_polar": true, "nearest_neighbours_Å": {"Dy–O": 2.23, "Gd–O": 2.27, "Cu–Se": 2.5}, "neighbours": {"Gd": "4 O at 2.27 Å and 4 Se at 3.20 Å [1 more Se at 3.94 Å]", "Dy": "4 O at 2.23 Å and 4 Se at 3.21 Å [1 more Se at 3.92 Å]", "Cu": "4 Se at 2.50 Å and 4 Cu at 2.75 Å [CuSe₄ tetrahedron, angles 102 to 113°]", "O": "2 Dy at 2.23 Å and 2 Gd at 2.27 Å", "Se1": "4 Cu at 2.50 Å and 4 Dy at 3.21 Å", "Se2": "4 Cu at 2.50 Å and 4 Gd at 3.20 Å"}, "shortest_distances_of_other_pairs_Å": {"Gd–Dy": 3.57, "Gd–Cu": 3.77, "Dy–Cu": 3.77, "Gd–Gd": 3.88, "Dy–Dy": 3.88}, "lowest_mixture_of_other_formulas": [{"formula": "GdCuOSe", "space_group": "P4/nmm", "share_of_atoms": 0.5, "formation_energy_eV_per_atom": -2.147, "structure_is_from": "the Materials Project"}, {"formula": "Dy2O2Se", "space_group": "P-3m1", "share_of_atoms": 0.312, "formation_energy_eV_per_atom": -3.463, "structure_is_from": "the Materials Project"}, {"formula": "Cu3Se2", "space_group": "P-42_1m", "share_of_atoms": 0.156, "formation_energy_eV_per_atom": -0.191, "structure_is_from": "the Materials Project"}, {"formula": "Cu", "share_of_atoms": 0.031}], "energy_above_that_mixture_meV_per_atom": 6}, "structure": {"cell": {"a": 3.885, "c": 8.734}, "sites": [["Gd", "1a", 0, 0, 0], ["Dy", "1b", 0.5, 0.5, 0.2607], ["Cu", "2c", 0.5, 0, 0.6306], ["O", "2c", 0.5, 0, 0.1344], ["Se", "1a", 0, 0, 0.4508], ["Se", "1b", 0.5, 0.5, 0.8116]], "relaxed_in": "r²SCAN", "before_relaxation": {"source": "a calculated one from the Open Quantum Materials Database", "space_group": "P4mm", "cell": {"a": 3.879, "c": 8.731}, "sites": [["Gd", "1a", 0, 0, 0], ["Dy", "1b", 0.5, 0.5, 0.2621], ["Cu", "2c", 0.5, 0, 0.6317], ["O", "2c", 0.5, 0, 0.1338], ["Se", "1a", 0, 0, 0.4502], ["Se", "1b", 0.5, 0.5, 0.8139]]}}, "notes_on_the_results": {"notes": ["Through its 4 O and 4 Se, Gd shares faces with 4 Gd, edges with 4 Dy and 4 Cu, and corners with 4 Gd and 8 Cu. Through its 4 O and 4 Se, Dy shares faces with 4 Dy, edges with 4 Gd and 4 Cu, and corners with 4 Dy and 8 Cu. Through its 4 Se, Cu shares edges with 2 Gd, 2 Dy and 4 Cu, and corners with 4 Gd, 4 Dy and 4 Cu (Cu–Se–Cu 102°).", "The formation energy is relative to ferromagnetic hcp Gd, hcp Dy (taken without spin, though weak 5d moments would lower that metal by about 20 meV per atom in r²SCAN with 4f frozen), fcc Cu, O₂ molecules and trigonal Se."]}, "run_times": {"relaxation_and_ground_state": ["The learned potential PET-OMat, first guess at the structure, which DFT may not use (8 atoms): 11 s on 4 vCPUs (Intel Xeon).", "Our DFT code, r²SCAN single point, 12 runs (spin-polarised): from 12 s (8 atoms, 72 k-points, light settings) to 64 s (16 atoms, 150 k-points) on 4 vCPUs (Intel Xeon), summing to 5.7 min.", "Our DFT code, r²SCAN relaxation (8 atoms, 72 k-points, spin-polarised, 6 steps): 54 s on 4 vCPUs (Intel Xeon).", "Our DFT code, r²SCAN single point with band energies (16 atoms, 150 k-points, bands at 43 k-points, spin-polarised): 48 s on 16 vCPUs (Intel Xeon).", "Our DFT code, r²SCAN single point with band energies (16 atoms, 150 k-points, bands at 3 k-points, spin-polarised): 63 s on 4 vCPUs (Intel Xeon).", "Together these used 44 vCPU-minutes."]}}